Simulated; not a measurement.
{"formula": "AlN", "space_group": "P6_3mc", "property": "the optical frequencies, with the atoms that move in each", "method": {"name": "lattice dynamics at Γ, starting from the crystal as relaxed in vdW-DF2", "program": "VASP 6.6.1", "run_in": "vdW-DF2", "as_run": ["VASP calculated the vibrations at Γ from displacements in vdW-DF2, for the relaxed crystal."], "in_general": "The harmonic frequencies at the zone centre of the primitive cell are calculated in the ground state's own method and magnetic order, for a metal or an insulator. They leave out the longitudinal shift, anharmonicity and the rest of the zone, so they can't show that a crystal is stable. Against 15 or more crystals' measurements, r²SCAN's and HSE06's highest frequency was typically 2 or 3% off, more if soft. Our DFT code gives the force constants, or VASP the forces on displaced atoms, from which our own scripts take them. The scripts impose the crystal's symmetry and the acoustic sum rule, and find the modes."}, "notes": ["VASP calculated the vibrations at Γ from displacements in vdW-DF2, for the relaxed crystal."], "structure": {"cell": {"a": 3.153, "c": 5.081}, "sites": [["Al", "2b", "1/3", "2/3", 0], ["N", "2b", "1/3", "2/3", 0.3801]], "relaxed_in": "vdW-DF2", "starting_structure": "a measured one from the Crystallography Open Database"}, "values": {"lowest_optical_vibration_at_Γ_in_cm⁻¹": 246, "highest_vibration_at_Γ_without_the_longitudinal_shift_in_cm⁻¹": 707}, "notes_on_the_results": {"notes": ["Optical vibrations at Γ in cm⁻¹, each with the element that has the largest share of its kinetic energy: 246 (×2, 72% Al), 538 (99% Al), 584 (66% N), 614 (×2, 72% N), 631 (×2, 66% N), 707 (99% N). In a polar crystal these are the transverse frequencies.", "Each element's frequency in cm⁻¹, if one of its atoms moved in every primitive cell, all in step, with the other atoms held, as a root mean square over sites and directions: Al 404 and N 552. That leaves out the forces between an atom and its own copies, the nearest 3.2 Å away, so an atom that moved alone could be far faster. The root mean square of all the frequencies at Γ, with the three acoustic ones as zero, is 483 cm⁻¹."]}, "run_times": {"this_calculation": ["VASP, vdW-DF2 forces in one displaced cell for Γ phonons, 4 runs (4 atoms, 245 k-points): 17 to 26 s each on 16 vCPUs, summing to 84 s."]}}